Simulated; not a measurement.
{"formula": "RbCoScCl6", "space_group": "C2", "property": "band gap", "method": {"name": "HSE06, without phonons or spin–orbit coupling", "program": "dft", "known_error": "In our tests on 44 magnetic insulators of 3d metals, HSE06 missed the measured gap, mostly an edge of absorption, by 0.7 eV on average, and was usually too wide."}, "notes": ["The least direct gap is taken within one spin.", "Excitations within a partly filled d shell can absorb light far below this gap.", "Coordinates of k are in the reciprocal axes of the conventional cell.", "The remaining notes are on the crystal's structure and ground state.", "The crystal's structure is within 0.1 Å of space group P312.", "r²SCAN+U+rVV10 can choose the wrong magnetic order, or give one to a crystal that really has none.", "With a U, an order of the d orbitals can distort a crystal far more than it really does."], "caution": "The crystal's structure or ground state is in some doubt; see the notes after the results.", "structure": {"cell": {"a": 6.382, "b": 11.093, "c": 7.24, "beta": 90.09}, "sites": [["Rb", "2a", 0, 0, 0], ["Co", "2b", 0, 0.6667, 0.5], ["Sc", "2b", 0, 0.3339, 0.5], ["Cl", "4c", 0.1253, 0.5022, 0.6984], ["Cl", "4c", 0.1802, 0.815, 0.6944], ["Cl", "4c", 0.1872, 0.1838, 0.6958]], "relaxed_in": "r²SCAN+U+rVV10 (U = 2.3 eV on Co)", "starting_structure": "a calculated one from the Alexandria database"}, "values": {"band_gap_eV": 4.49, "gap_type": "between opposite spins", "valence_top_at": "Γ", "conduction_bottom_at": "zone-boundary point k = (0, 1, 0)", "least_direct_gap_eV": 4.61, "least_direct_gap_at": "Γ", "sizes_of_the_largest_moments_within_atomic_spheres_μB": {"Co": 2.69}}, "ground_state": {"method": "r²SCAN+U+rVV10", "program": "dft", "energy_above_hull_meV_per_atom": 30, "band_gap_eV": 3.41, "magnetic_order": "ferromagnetic", "kind_of_order_is_decided_in_this_method": false}, "notes_on_the_results": {"notes": ["The valence top is in the majority spin, and the conduction bottom in the other.", "The remaining notes are on the crystal's structure and ground state.", "The crystal's relaxation began in space group P312 with 9 atoms in the primitive cell, and didn't keep that symmetry.", "The magnetic order is undecided, since the lowest states are too close to rank with confidence."]}, "run_times": {"this_property": ["HSE06 single point with band energies (9 atoms, 3×3×3 k-mesh, bands at 7 k-points, spin-polarised): 79 s on 16 vCPUs (Intel Xeon)."]}}